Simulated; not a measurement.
{"material": "TiN on AlP(001)", "family": "semiconductors under one contact", "design": {"semiconductor": "AlP", "face": "(001)", "contact": "TiN"}, "name": "TiN on AlP(001)", "semiconductor": "AlP", "semiconductor_face": "(001)", "contact": "TiN", "contact_structure": "rock salt", "contact_space_group": "Fm-3m", "spin": "none, so any magnetic order is left out", "terminating_element": null, "segregated_element": null, "method": "Periodic cells of alternating semiconductor and contact, each with two interfaces and its own orientation of the contact, which takes the strain. The learned potential PET-MAD chose each cell's endings and arrangement. Our DFT code then relaxed all but the semiconductor's middle in r²SCAN (PAW, 480 eV). A barrier joins r²SCAN's Fermi level to the bulk's HSE06 band edges through the electrostatic potential in that middle, with spin–orbit coupling in the valence edge. It and the interface energy are means of the cell's two interfaces. The interface energy is against the bulk semiconductor and the strained contact, whose strain energy is the learned potential's, at the chemical potentials given, which are in the middle of any range that is left free, and against the pure element for any added atoms. That with no reservoir has each cell at the potentials that favour it least, of those that the two crystals allow. A relaxation has settled once its forces are under 0.12 eV/Å and the next step promises under 0.03 eV, or once they are under 0.35 eV/Å and two steps have gained under 0.03 eV.", "check_against_measurements": {"summary": "The calculated electron barriers were compared with 84 published values, for cleanly laid metals and a few silicides on 16 semiconductors, and their difference between two semiconductors under one contact was 0.42 eV off (root mean square), or 0.38 eV without two partly finished cases. Diamond, SiC, GaN and ZnO were then set aside, as their barriers had been 0.6 to 1.2 eV off in separate checks of changing the contact, and on the other eleven it was 0.30 eV off, against 0.58 eV for predicting none, with barriers that were 0.16 eV too low on average, and nearly 0.4 eV on ZnS, ZnTe and CdTe. The difference between two contacts on one III–V crystal was worse than predicting none, and so was that between two nitrides or other such compounds on Si or Ge. On Ge, counting a later comparison, six of the seven contacts that were calculated under 0.35 eV measure 0.49 to 0.60. The ordered alloys, InAs, GaSb, AlSb, AlP, BP, BAs, BeTe, CdSe, the polar faces of CdS, compound contacts on any of these but Si and Ge, hole barriers, interface energies and the effect of changing the face are unchecked.", "properties": {"electron barrier": {"bar": "missed, with an error in a change of 0.42 eV, against a bar of 0.40 and 1.50 for predicting no change, once two partly finished cases are counted", "least_change_taken_as_resolved": "0.45 eV"}}, "failed": {"a barrier's change between two contacts on one III–V crystal": "an error in a change of 0.22 eV, against a bar of 0.40 and 0.17 for predicting no change", "a barrier's change between two nitrides or other such compounds on Si or Ge": "an error in a change of 0.36 eV, against a bar of 0.40 and 0.26 for predicting no change"}}, "notes": ["every interface is clean and at 0 K; the search lets the outer 3 to 4 Å of each crystal mix, which for a reactive metal can take up most or all of the contact, as that may be only 11 Å thick", "the search is short and can miss the lowest arrangement, and the barriers have no image lowering or band bending", "the k-mesh is shifted to leave out the zone's centre, so states at a band's very edge aren't sampled; a negative barrier means that the Fermi level lies in the band, and its size is rough", "VASP supplied the band edges' small steps from the k-mesh to the true extrema, and the spin–orbit shift"], "caution": "Some of these results are doubtful; see the notes after them.", "electron_barrier_eV": 0.84, "hole_barrier_eV": 1.42, "hse06_band_gap_eV": 2.26, "interface_energy_J_per_m2": 1.96, "interface_energy_with_no_reservoir_J_per_m2": 2.81, "values_are": "means over the cells", "cells_without_a_result": 0, "barrier_standard_error_eV": 0.14, "barrier_standard_error_is": "from these cells' scatter", "chemical_potentials_against_the_elements_eV": {"Al": -0.75, "P": -0.75, "Ti": -1.95, "N": -1.95}, "cells": [{"contact_face": "(111)", "contact_strains_percent": [3.4, -0.5], "area_angstrom2": 119.8, "formula": "Al64N88P65Ti89", "electron_barrier_eV": 0.85, "hole_barrier_eV": 1.4, "interface_energy_J_per_m2": 1.9, "rough_electron_barriers_at_the_semiconductors_upper_and_lower_faces_from_the_field_in_its_middle_eV": [1.18, 0.53], "k_mesh": [2, 2, 1], "largest_force_eV_per_angstrom": 0.109, "relaxation_settled": true, "thickest_mixed_layer_angstrom": 0.0, "contact_atoms": 177, "contact_atoms_over_3.6_angstrom_from_the_semiconductors": 120, "structure_from_the_learned_potential": {"lattice_angstrom": [[7.738, 7.738, 0.0], [-7.738, 7.738, 0.0], [3.522, -3.276, 37.061]], "species": ["Ti", "Ti", "Ti", "Ti", "Ti", "Ti", "Ti", "Ti", "Ti", "Ti", "Ti", "Ti", "Ti", "Ti", "Ti", "N", "N", "N", "N", "N", "N", "N", "N", "N", "N", "N", "N", "N", "N", "N", "Ti", "Ti", "Ti", "Ti", "Ti", "Ti", "Ti", "Ti", "Ti", "Ti", "Ti", "Ti", "Ti", "Ti", "P", "P", "P", "P", "P", "P", "P", "P", "P", "Al", "Al", "Al", "Al", "Al", "Al", "Al", "Al", "P", "P", "P", "P", "P", "P", "P", "P", "Al", "Al", "Al", "Al", "Al", "Al", "Al", "Al", "P", "P", "P", "P", "P", "P", "P", "P", "Al", "Al", "Al", "Al", "Al", "Al", "Al", "Al", "P", "P", "P", "P", "P", "P", "P", "P", "Al", "Al", "Al", "Al", "Al", "Al", "Al", "Al", "P", "P", "P", "P", "P", "P", "P", "P", "Al", "Al", "Al", "Al", "Al", "Al", "Al", "Al", "P", "P", "P", "P", "P", "P", "P", "P", "Al", "Al", "Al", "Al", "Al", "Al", "Al", "Al", "P", "P", "P", "P", "P", "P", "P", "P", "Al", "Al", "Al", "Al", "Al", "Al", "Al", "Al", "P", "P", "P", "P", "P", "P", "P", "P", "Al", "Al", "Al", "Al", "Al", "Al", "Al", "Al", "N", "N", "N", "N", "N", "N", "N", "N", "N", "N", "N", "N", "N", "Ti", "Ti", "Ti", "Ti", "Ti", "Ti", "Ti", "Ti", "Ti", "Ti", "Ti", "Ti", "Ti", "Ti", "Ti", "N", "N", "N", "N", "N", "N", "N", "N", "N", "N", "N", "N", "N", "N", "N", "Ti", "Ti", "Ti", "Ti", "Ti", "Ti", "Ti", "Ti", "Ti", "Ti", "Ti", "Ti", "Ti", "Ti", "Ti", "N", "N", "N", "N", "N", "N", "N", "N", "N", "N", "N", "N", "N", "N", "N", "Ti", "Ti", "Ti", "Ti", "Ti", "Ti", "Ti", "Ti", "Ti", "Ti", "Ti", "Ti", "Ti", "Ti", "Ti", "N", "N", "N", "N", "N", "N", "N", "N", "N", "N", "N", "N", "N", "N", "N", "Ti", "Ti", "Ti", "Ti", "Ti", "Ti", "Ti", "Ti", "Ti", "Ti", "Ti", "Ti", "Ti", "Ti", "Ti", "N", "N", "N", "N", "N", "N", "N", "N", "N", "N", "N", "N", "N", "N", "N"], "cartesian_positions_angstrom": [[4.618, 7.861, -14.587], [-4.621, 7.862, -14.588], [3.089, 5.218, -14.525], [-3.091, 5.218, -14.525], [-0.002, 10.337, -14.542], [-1.551, 7.8, -14.513], [1.549, 7.8, -14.514], [1.487, 12.97, -14.532], [-1.49, 12.97, -14.532], [-0.002, 5.208, -14.476], [-3.065, 10.391, -14.503], [3.063, 10.392, -14.502], [-7.74, 7.795, -14.509], [1.56, 2.651, -14.472], [-1.561, 2.652, -14.472], [6.167, 7.02, -13.491], [-6.167, 7.019, -13.491], [-3.116, 6.949, -13.368], [3.115, 6.949, -13.367], [0.0, 12.08, -13.358], [-0.001, 6.902, -13.321], [0.0, 1.763, -13.307], [4.651, 9.533, -13.309], [-4.65, 9.533, -13.307], [-3.047, 12.112, -13.311], [3.046, 12.112, -13.31], [-1.545, 9.536, -13.282], [1.546, 9.536, -13.283], [1.563, 4.37, -13.24], [-1.563, 4.37, -13.239], [4.74, 6.129, -12.369], [-4.738, 6.128, -12.368], [-0.0, 8.63, -12.255], [-3.113, 8.644, -12.242], [3.109, 8.642, -12.24], [3.175, 3.568, -12.162], [-3.175, 3.567, -12.162], [-1.43, 11.335, -12.186], [1.428, 11.335, -12.185], [-1.614, 6.092, -12.148], [1.61, 6.092, -12.148], [-0.0, 3.529, -12.139], [6.203, 8.587, -12.143], [-6.207, 8.585, -12.144], [-1.079, 13.748, -10.803], [1.083, 13.741, -10.803], [3.515, 5.553, -10.38], [-3.514, 5.545, -10.379], [-0.0, 5.513, -10.347], [0.002, 10.101, -10.326], [0.001, 1.859, -10.287], [3.943, 9.755, -10.273], [-3.938, 9.759, -10.273], [-1.946, 9.751, -8.958], [1.951, 9.751, -8.958], [1.904, 1.898, -8.872], [-1.9, 1.9, -8.871], [5.483, 5.798, -8.853], [-5.482, 5.795, -8.853], [1.801, 5.769, -8.854], [-1.8, 5.77, -8.854], [-1.895, 7.772, -7.6], [1.896, 7.772, -7.6], [-1.978, 11.619, -7.514], [1.976, 11.618, -7.513], [-5.748, 7.718, -7.507], [5.748, 7.72, -7.506], [1.901, 3.842, -7.508], [-1.902, 3.843, -7.506], [-0.0, -0.021, -6.162], [-0.0, 3.861, -6.12], [-3.844, 3.864, -6.136], [-3.82, 7.748, -6.151], [3.843, 3.864, -6.136], [3.82, 7.748, -6.151], [0.001, 7.752, -6.163], [-0.001, 11.622, -6.163], [0.0, 1.935, -4.788], [0.0, 5.804, -4.788], [-3.869, 5.804, -4.788], [-3.869, 9.673, -4.788], [3.869, 5.804, -4.788], [3.869, 9.673, -4.788], [0.0, 9.673, -4.788], [0.0, 13.542, -4.788], [1.935, 13.542, -3.42], [1.935, 1.935, -3.42], [5.804, 9.673, -3.42], [-1.935, 5.804, -3.42], [-1.935, 9.673, -3.42], [-1.935, 13.542, -3.42], [1.935, 5.804, -3.42], [1.935, 9.673, -3.42], [-5.804, 7.738, -2.052], [1.935, 3.869, -2.052], [-1.935, 3.869, -2.052], [-1.935, 7.738, -2.052], [-1.935, 11.608, -2.052], [5.804, 7.738, -2.052], [1.935, 7.738, -2.052], [1.935, 11.608, -2.052], [-3.869, 3.869, -0.684], [-3.869, 7.738, -0.684], [0.0, 0.0, -0.684], [0.0, 3.869, -0.684], [0.0, 7.738, -0.684], [0.0, 11.608, -0.684], [3.869, 3.869, -0.684], [3.869, 7.738, -0.684], [-3.869, 5.804, 0.684], [-3.869, 9.673, 0.684], [0.0, 1.935, 0.684], [0.0, 5.804, 0.684], [0.0, 9.673, 0.684], [0.0, 13.542, 0.684], [3.869, 5.804, 0.684], [3.869, 9.673, 0.684], [5.804, 9.673, 2.052], [-1.935, 5.804, 2.052], [-5.804, 5.804, 2.052], [1.935, 1.935, 2.052], [1.935, 5.804, 2.052], [1.935, 9.673, 2.052], [-1.935, 9.673, 2.052], [5.804, 5.804, 2.052], [-1.935, 3.869, 3.42], [-1.935, 7.738, 3.42], [-5.804, 7.738, 3.42], [1.935, 3.869, 3.42], [1.935, 7.738, 3.42], [1.935, 11.608, 3.42], [-1.935, 11.608, 3.42], [5.804, 7.738, 3.42], [0.0, 0.0, 4.788], [0.0, 3.869, 4.788], [-3.869, 3.869, 4.788], [-3.869, 7.738, 4.788], [3.869, 3.869, 4.788], [3.869, 7.738, 4.788], [0.0, 7.738, 4.788], [0.0, 11.608, 4.788], [0.042, 1.947, 6.154], [0.021, 5.801, 6.21], [-3.874, 5.802, 6.185], [-3.906, 9.684, 6.156], [3.847, 5.801, 6.208], [3.871, 9.668, 6.088], [-0.008, 9.666, 6.093], [0.006, 13.539, 6.182], [1.933, 9.665, 7.409], [5.8, 9.645, 7.421], [-1.934, 9.62, 7.44], [-1.933, 13.544, 7.558], [-1.935, 5.82, 7.569], [-5.805, 5.819, 7.582], [1.938, 2.004, 7.6], [1.934, 5.805, 7.661], [-1.858, 11.519, 8.81], [-1.983, 3.787, 8.812], [1.946, 11.514, 8.84], [1.92, 7.862, 8.88], [5.842, 7.793, 8.857], [-5.82, 7.785, 8.927], [-2.027, 7.781, 8.899], [1.953, 3.901, 9.157], [3.91, 8.06, 10.198], [-0.069, 8.064, 10.214], [3.851, 11.226, 10.219], [0.048, 11.221, 10.224], [-0.2, 3.445, 10.317], [-3.624, 11.165, 10.324], [-0.001, 0.289, 10.37], [-3.962, 7.968, 10.454], [4.171, 9.654, 11.236], [-0.312, 9.662, 11.262], [0.233, 1.905, 11.465], [-4.066, 9.64, 11.482], [0.412, 7.024, 11.703], [3.516, 7.012, 11.701], [6.724, 7.097, 11.717], [-5.719, 7.139, 11.755], [-2.771, 7.102, 11.736], [-2.753, 12.136, 11.737], [-1.049, 4.405, 11.739], [0.438, 12.226, 11.747], [-4.224, 4.492, 11.752], [-1.15, 6.167, 12.62], [5.088, 6.164, 12.61], [0.482, 13.961, 12.669], [-5.769, 8.86, 12.722], [-4.245, 6.208, 12.706], [1.963, 6.38, 12.741], [-1.058, 11.395, 12.831], [-2.735, 3.658, 12.834], [3.596, 8.757, 12.858], [0.34, 8.76, 12.865], [1.974, 11.471, 12.864], [-2.774, 8.714, 12.905], [6.727, 8.708, 12.91], [0.261, 3.555, 12.969], [-4.06, 11.295, 12.976], [1.972, 2.764, 14.004], [1.972, 7.898, 14.002], [5.081, 7.9, 13.991], [-1.132, 7.904, 13.999], [0.404, 5.338, 14.0], [-1.115, 13.073, 13.992], [3.542, 5.338, 14.001], [-2.672, 5.331, 14.004], [0.423, 10.506, 14.038], [3.525, 10.503, 14.038], [-7.293, 7.926, 14.025], [1.974, 13.078, 14.028], [-4.226, 7.936, 14.037], [-1.141, 2.743, 14.059], [-2.649, 10.482, 14.061], [5.078, 9.65, 15.219], [3.531, 7.028, 15.235], [1.971, 4.472, 15.202], [0.449, 1.918, 15.262], [-4.21, 4.453, 15.264], [1.972, 9.637, 15.189], [0.416, 7.029, 15.239], [-1.132, 4.473, 15.263], [-5.766, 7.081, 15.235], [0.415, 12.195, 15.259], [-1.132, 9.654, 15.224], [-2.652, 7.045, 15.253], [6.601, 7.04, 15.243], [-2.662, 12.213, 15.263], [-4.241, 9.659, 15.268], [6.619, 8.783, 16.451], [5.072, 6.21, 16.451], [3.514, 3.64, 16.466], [-5.764, 8.784, 16.464], [-2.669, 3.625, 16.464], [3.522, 8.786, 16.439], [1.976, 6.203, 16.437], [0.437, 3.64, 16.465], [-4.219, 6.209, 16.449], [1.973, 11.359, 16.452], [0.428, 8.785, 16.441], [-1.12, 6.208, 16.456], [0.429, 13.948, 16.446], [-1.12, 11.365, 16.464], [-2.668, 8.783, 16.455], [3.518, 10.516, 17.665], [1.973, 7.938, 17.66], [0.428, 5.369, 17.65], [-1.124, 2.777, 17.666], [1.972, 13.103, 17.659], [0.425, 10.513, 17.665], [-1.118, 7.936, 17.668], [-2.671, 5.367, 17.656], [-7.315, 7.936, 17.668], [-1.124, 13.104, 17.651], [-2.668, 10.513, 17.668], [-4.218, 7.935, 17.671], [5.066, 7.937, 17.661], [3.521, 5.368, 17.648], [1.974, 2.777, 17.67], [5.072, 9.666, 18.878], [3.522, 7.09, 18.87], [1.982, 4.507, 18.878], [0.429, 1.928, 18.885], [-4.216, 4.516, 18.874], [1.974, 9.666, 18.876], [0.436, 7.091, 18.873], [-1.114, 4.512, 18.876], [-5.766, 7.089, 18.879], [0.421, 12.25, 18.874], [-1.122, 9.663, 18.884], [-2.666, 7.09, 18.879], [6.612, 7.09, 18.874], [-2.674, 12.244, 18.877], [-4.215, 9.662, 18.888], [1.968, 11.402, 20.071], [0.43, 8.82, 20.082], [-1.114, 6.25, 20.077], [-2.667, 3.664, 20.074], [0.418, 13.987, 20.078], [-1.127, 11.394, 20.077], [-2.672, 8.811, 20.09], [-4.219, 6.246, 20.086], [6.612, 8.821, 20.086], [5.064, 6.24, 20.078], [3.521, 3.645, 20.094], [-5.765, 8.809, 20.09], [3.519, 8.817, 20.076], [1.976, 6.241, 20.078], [0.429, 3.656, 20.081], [3.522, 10.557, 21.278], [1.985, 7.956, 21.3], [0.456, 5.399, 21.282], [-1.115, 2.811, 21.286], [1.974, 13.15, 21.285], [0.422, 10.549, 21.285], [-1.116, 7.96, 21.315], [-2.665, 5.413, 21.285], [-7.315, 7.959, 21.315], [-1.148, 13.137, 21.282], [-2.672, 10.529, 21.316], [-4.214, 7.958, 21.328], [5.061, 7.955, 21.3], [3.523, 5.36, 21.289], [1.98, 2.79, 21.316]]}, "structure_relaxed_in_r2scan": {"lattice_angstrom": [[7.738, 7.738, 0.0], [-7.738, 7.738, 0.0], [3.529, -3.321, 37.057]], "species": ["Ti", "Ti", "Ti", "Ti", "Ti", "Ti", "Ti", "Ti", "Ti", "Ti", "Ti", "Ti", "Ti", "Ti", "Ti", "N", "N", "N", "N", "N", "N", "N", "N", "N", "N", "N", "N", "N", "N", "N", "Ti", "Ti", "Ti", "Ti", "Ti", "Ti", "Ti", "Ti", "Ti", "Ti", "Ti", "Ti", "Ti", "Ti", "P", "P", "P", "P", "P", "P", "P", "P", "P", "Al", "Al", "Al", "Al", "Al", "Al", "Al", "Al", "P", "P", "P", "P", "P", "P", "P", "P", "Al", "Al", "Al", "Al", "Al", "Al", "Al", "Al", "P", "P", "P", "P", "P", "P", "P", "P", "Al", "Al", "Al", "Al", "Al", "Al", "Al", "Al", "P", "P", "P", "P", "P", "P", "P", "P", "Al", "Al", "Al", "Al", "Al", "Al", "Al", "Al", "P", "P", "P", "P", "P", "P", "P", "P", "Al", "Al", "Al", "Al", "Al", "Al", "Al", "Al", "P", "P", "P", "P", "P", "P", "P", "P", "Al", "Al", "Al", "Al", "Al", "Al", "Al", "Al", "P", "P", "P", "P", "P", "P", "P", "P", "Al", "Al", "Al", "Al", "Al", "Al", "Al", "Al", "P", "P", "P", "P", "P", "P", "P", "P", "Al", "Al", "Al", "Al", "Al", "Al", "Al", "Al", "N", "N", "N", "N", "N", "N", "N", "N", "N", "N", "N", "N", "N", "Ti", "Ti", "Ti", "Ti", "Ti", "Ti", "Ti", "Ti", "Ti", "Ti", "Ti", "Ti", "Ti", "Ti", "Ti", "N", "N", "N", "N", "N", "N", "N", "N", "N", "N", "N", "N", "N", "N", "N", "Ti", "Ti", "Ti", "Ti", "Ti", "Ti", "Ti", "Ti", "Ti", "Ti", "Ti", "Ti", "Ti", "Ti", "Ti", "N", "N", "N", "N", "N", "N", "N", "N", "N", "N", "N", "N", "N", "N", "N", "Ti", "Ti", "Ti", "Ti", "Ti", "Ti", "Ti", "Ti", "Ti", "Ti", "Ti", "Ti", "Ti", "Ti", "Ti", "N", "N", "N", "N", "N", "N", "N", "N", "N", "N", "N", "N", "N", "N", "N", "Ti", "Ti", "Ti", "Ti", "Ti", "Ti", "Ti", "Ti", "Ti", "Ti", "Ti", "Ti", "Ti", "Ti", "Ti", "N", "N", "N", "N", "N", "N", "N", "N", "N", "N", "N", "N", "N", "N", "N"], "cartesian_positions_angstrom": [[4.601, 7.868, -14.595], [-4.614, 7.866, -14.598], [3.084, 5.249, -14.522], [-3.097, 5.25, -14.524], [-0.006, 10.352, -14.57], [-1.558, 7.81, -14.53], [1.545, 7.806, -14.528], [1.495, 12.994, -14.524], [-1.506, 12.989, -14.521], [-0.006, 5.228, -14.467], [-3.06, 10.437, -14.524], [3.045, 10.436, -14.529], [-7.748, 7.799, -14.473], [1.557, 2.668, -14.483], [-1.568, 2.672, -14.483], [6.147, 7.055, -13.467], [-6.162, 7.052, -13.471], [-3.116, 6.982, -13.355], [3.103, 6.985, -13.355], [-0.007, 12.092, -13.384], [-0.006, 6.938, -13.301], [-0.009, 1.778, -13.304], [4.621, 9.554, -13.326], [-4.634, 9.552, -13.321], [-3.056, 12.147, -13.301], [3.045, 12.143, -13.299], [-1.543, 9.547, -13.281], [1.528, 9.546, -13.285], [1.554, 4.384, -13.245], [-1.566, 4.386, -13.246], [4.734, 6.167, -12.341], [-4.748, 6.166, -12.338], [-0.007, 8.674, -12.248], [-3.124, 8.671, -12.256], [3.108, 8.676, -12.26], [3.182, 3.589, -12.188], [-3.187, 3.586, -12.191], [-1.428, 11.351, -12.185], [1.409, 11.356, -12.197], [-1.622, 6.099, -12.138], [1.618, 6.098, -12.132], [-0.006, 3.547, -12.171], [6.166, 8.636, -12.14], [-6.181, 8.627, -12.151], [-1.082, 13.674, -10.799], [1.068, 13.666, -10.8], [3.505, 5.487, -10.369], [-3.509, 5.493, -10.371], [-0.004, 5.495, -10.368], [0.007, 10.148, -10.306], [0.008, 1.835, -10.314], [3.962, 9.726, -10.277], [-3.935, 9.743, -10.272], [-1.934, 9.745, -8.974], [1.953, 9.74, -8.981], [1.897, 1.905, -8.885], [-1.881, 1.9, -8.883], [5.472, 5.773, -8.85], [-5.475, 5.774, -8.855], [1.782, 5.79, -8.873], [-1.786, 5.79, -8.872], [-1.898, 7.78, -7.597], [1.901, 7.779, -7.598], [-1.973, 11.605, -7.502], [1.98, 11.603, -7.508], [-5.755, 7.714, -7.52], [5.759, 7.713, -7.516], [1.898, 3.851, -7.517], [-1.896, 3.849, -7.518], [0.002, -0.025, -6.168], [0.001, 3.86, -6.128], [-3.838, 3.863, -6.144], [-3.825, 7.748, -6.159], [3.84, 3.863, -6.143], [3.827, 7.748, -6.159], [0.002, 7.752, -6.168], [0.003, 11.621, -6.165], [0.0, 1.935, -4.788], [0.0, 5.804, -4.788], [-3.869, 5.804, -4.788], [-3.869, 9.673, -4.788], [3.869, 5.804, -4.788], [3.869, 9.673, -4.788], [0.0, 9.673, -4.788], [0.0, 13.542, -4.788], [1.935, 13.542, -3.42], [1.935, 1.935, -3.42], [5.804, 9.673, -3.42], [-1.935, 5.804, -3.42], [-1.935, 9.673, -3.42], [-1.935, 13.542, -3.42], [1.935, 5.804, -3.42], [1.935, 9.673, -3.42], [-5.804, 7.738, -2.052], [1.935, 3.869, -2.052], [-1.935, 3.869, -2.052], [-1.935, 7.738, -2.052], [-1.935, 11.608, -2.052], [5.804, 7.738, -2.052], [1.935, 7.738, -2.052], [1.935, 11.608, -2.052], [-3.869, 3.869, -0.684], [-3.869, 7.738, -0.684], [0.0, 0.0, -0.684], [0.0, 3.869, -0.684], [0.0, 7.738, -0.684], [0.0, 11.608, -0.684], [3.869, 3.869, -0.684], [3.869, 7.738, -0.684], [-3.869, 5.804, 0.684], [-3.869, 9.673, 0.684], [0.0, 1.935, 0.684], [0.0, 5.804, 0.684], [0.0, 9.673, 0.684], [0.0, 13.542, 0.684], [3.869, 5.804, 0.684], [3.869, 9.673, 0.684], [5.804, 9.673, 2.052], [-1.935, 5.804, 2.052], [-5.804, 5.804, 2.052], [1.935, 1.935, 2.052], [1.935, 5.804, 2.052], [1.935, 9.673, 2.052], [-1.935, 9.673, 2.052], [5.804, 5.804, 2.052], [-1.935, 3.869, 3.42], [-1.935, 7.738, 3.42], [-5.804, 7.738, 3.42], [1.935, 3.869, 3.42], [1.935, 7.738, 3.42], [1.935, 11.608, 3.42], [-1.935, 11.608, 3.42], [5.804, 7.738, 3.42], [0.0, 0.0, 4.788], [0.0, 3.869, 4.788], [-3.869, 3.869, 4.788], [-3.869, 7.738, 4.788], [3.869, 3.869, 4.788], [3.869, 7.738, 4.788], [0.0, 7.738, 4.788], [0.0, 11.608, 4.788], [0.034, 1.946, 6.148], [0.023, 5.803, 6.205], [-3.874, 5.8, 6.178], [-3.9, 9.684, 6.15], [3.846, 5.802, 6.203], [3.867, 9.669, 6.092], [-0.005, 9.666, 6.097], [0.006, 13.538, 6.174], [1.933, 9.664, 7.426], [5.796, 9.65, 7.431], [-1.931, 9.628, 7.449], [-1.933, 13.545, 7.549], [-1.935, 5.821, 7.559], [-5.805, 5.808, 7.577], [1.936, 1.996, 7.588], [1.935, 5.811, 7.662], [-1.859, 11.53, 8.825], [-1.978, 3.798, 8.825], [1.95, 11.514, 8.861], [1.923, 7.864, 8.91], [5.848, 7.788, 8.862], [-5.827, 7.776, 8.913], [-2.029, 7.778, 8.901], [1.953, 3.886, 9.142], [3.934, 8.087, 10.218], [-0.089, 8.089, 10.226], [3.864, 11.231, 10.242], [0.043, 11.228, 10.244], [-0.185, 3.455, 10.322], [-3.64, 11.174, 10.326], [0.014, 0.291, 10.371], [-3.984, 7.967, 10.458], [4.251, 9.676, 11.256], [-0.38, 9.684, 11.274], [0.246, 1.909, 11.45], [-4.08, 9.646, 11.472], [0.398, 7.051, 11.721], [3.533, 7.035, 11.722], [6.725, 7.106, 11.715], [-5.713, 7.145, 11.75], [-2.772, 7.109, 11.736], [-2.774, 12.167, 11.741], [-1.03, 4.434, 11.745], [0.44, 12.236, 11.763], [-4.227, 4.499, 11.769], [-1.183, 6.192, 12.594], [5.134, 6.187, 12.584], [0.495, 13.968, 12.667], [-5.767, 8.852, 12.732], [-4.242, 6.207, 12.709], [1.966, 6.378, 12.708], [-1.091, 11.404, 12.823], [-2.7, 3.66, 12.83], [3.596, 8.784, 12.86], [0.339, 8.795, 12.858], [1.977, 11.482, 12.855], [-2.779, 8.754, 12.897], [6.732, 8.75, 12.893], [0.325, 3.621, 12.968], [-4.118, 11.353, 12.968], [1.972, 2.774, 14.016], [1.972, 7.918, 13.989], [5.075, 7.93, 13.98], [-1.127, 7.93, 13.991], [0.418, 5.349, 14.01], [-1.12, 13.083, 13.987], [3.524, 5.347, 14.01], [-2.667, 5.34, 14.002], [0.424, 10.506, 14.028], [3.522, 10.504, 14.026], [-7.301, 7.942, 14.01], [1.974, 13.082, 14.027], [-4.218, 7.951, 14.029], [-1.13, 2.759, 14.036], [-2.658, 10.5, 14.038], [5.086, 9.672, 15.234], [3.521, 7.036, 15.204], [1.97, 4.47, 15.263], [0.436, 1.929, 15.238], [-4.212, 4.462, 15.241], [1.978, 9.639, 15.225], [0.431, 7.041, 15.195], [-1.133, 4.48, 15.233], [-5.765, 7.098, 15.196], [0.417, 12.204, 15.232], [-1.141, 9.673, 15.233], [-2.652, 7.054, 15.237], [6.604, 7.055, 15.213], [-2.662, 12.218, 15.239], [-4.231, 9.674, 15.243], [6.624, 8.784, 16.45], [5.074, 6.218, 16.439], [3.52, 3.637, 16.464], [-5.764, 8.787, 16.453], [-2.672, 3.64, 16.46], [3.526, 8.789, 16.434], [1.975, 6.218, 16.434], [0.43, 3.64, 16.463], [-4.224, 6.216, 16.44], [1.975, 11.368, 16.447], [0.422, 8.792, 16.436], [-1.124, 6.217, 16.446], [0.432, 13.957, 16.439], [-1.122, 11.38, 16.458], [-2.675, 8.781, 16.452], [3.516, 10.513, 17.68], [1.975, 7.926, 17.66], [0.423, 5.37, 17.644], [-1.112, 2.778, 17.667], [1.982, 13.1, 17.684], [0.423, 10.52, 17.673], [-1.119, 7.941, 17.675], [-2.679, 5.36, 17.674], [-7.316, 7.93, 17.681], [-1.115, 13.105, 17.65], [-2.668, 10.506, 17.669], [-4.213, 7.93, 17.683], [5.066, 7.939, 17.655], [3.524, 5.359, 17.649], [1.976, 2.766, 17.688], [5.066, 9.662, 18.876], [3.525, 7.081, 18.87], [1.976, 4.502, 18.869], [0.426, 1.919, 18.875], [-4.216, 4.507, 18.872], [1.975, 9.659, 18.875], [0.432, 7.086, 18.87], [-1.117, 4.505, 18.871], [-5.762, 7.086, 18.88], [0.423, 12.246, 18.865], [-1.122, 9.658, 18.876], [-2.667, 7.082, 18.881], [6.606, 7.083, 18.87], [-2.67, 12.236, 18.869], [-4.212, 9.659, 18.885], [1.979, 11.4, 20.059], [0.435, 8.816, 20.058], [-1.112, 6.237, 20.055], [-2.684, 3.663, 20.062], [0.428, 13.968, 20.052], [-1.115, 11.38, 20.051], [-2.672, 8.81, 20.067], [-4.219, 6.228, 20.075], [6.617, 8.817, 20.062], [5.078, 6.222, 20.064], [3.522, 3.638, 20.099], [-5.766, 8.811, 20.061], [3.519, 8.793, 20.079], [1.963, 6.222, 20.067], [0.426, 3.636, 20.06], [3.521, 10.538, 21.283], [1.979, 7.951, 21.289], [0.452, 5.38, 21.272], [-1.122, 2.793, 21.276], [1.974, 13.128, 21.293], [0.428, 10.529, 21.277], [-1.115, 7.948, 21.302], [-2.666, 5.392, 21.293], [-7.316, 7.946, 21.302], [-1.148, 13.12, 21.275], [-2.668, 10.514, 21.309], [-4.215, 7.946, 21.318], [5.062, 7.952, 21.286], [3.522, 5.344, 21.282], [1.974, 2.775, 21.311]]}}, {"contact_face": "(111)", "contact_strains_percent": [5.6, 1.6], "area_angstrom2": 74.9, "formula": "Al40N45P45Ti54", "electron_barrier_eV": 0.59, "hole_barrier_eV": 1.67, "interface_energy_J_per_m2": 1.75, "k_mesh": [6, 2, 1], "largest_force_eV_per_angstrom": 0.096, "relaxation_settled": true, "thickest_mixed_layer_angstrom": 0.0, "contact_atoms": 99, "contact_atoms_over_3.6_angstrom_from_the_semiconductors": 63, "structure_from_the_learned_potential": {"lattice_angstrom": [[3.869, 3.869, 0.0], [-11.608, 7.738, 0.0], [1.843, -0.741, 37.329]], "species": ["Ti", "Ti", "Ti", "Ti", "Ti", "Ti", "Ti", "Ti", "Ti", "N", "N", "N", "N", "N", "N", "N", "N", "N", "Ti", "Ti", "Ti", "Ti", "Ti", "Ti", "Ti", "Ti", "Ti", "P", "P", "P", "P", "P", "Al", "Al", "Al", "Al", "Al", "P", "P", "P", "P", "P", "Al", "Al", "Al", "Al", "Al", "P", "P", "P", "P", "P", "Al", "Al", "Al", "Al", "Al", "P", "P", "P", "P", "P", "Al", "Al", "Al", "Al", "Al", "P", "P", "P", "P", "P", "Al", "Al", "Al", "Al", "Al", "P", "P", "P", "P", "P", "Al", "Al", "Al", "Al", "Al", "P", "P", "P", "P", "P", "Al", "Al", "Al", "Al", "Al", "P", "P", "P", "P", "P", "Al", "Al", "Al", "Al", "Al", "P", "P", "P", "P", "P", "Ti", "Ti", "Ti", "Ti", "Ti", "Ti", "Ti", "Ti", "Ti", "N", "N", "N", "N", "N", "N", "N", "N", "N", "Ti", "Ti", "Ti", "Ti", "Ti", "Ti", "Ti", "Ti", "Ti", "N", "N", "N", "N", "N", "N", "N", "N", "N", "Ti", "Ti", "Ti", "Ti", "Ti", "Ti", "Ti", "Ti", "Ti", "N", "N", "N", "N", "N", "N", "N", "N", "N", "Ti", "Ti", "Ti", "Ti", "Ti", "Ti", "Ti", "Ti", "Ti", "N", "N", "N", "N", "N", "N", "N", "N", "N"], "cartesian_positions_angstrom": [[-1.134, 2.548, -14.391], [-3.253, 4.678, -14.385], [1.864, 3.39, -14.385], [-2.416, 7.675, -14.378], [-5.455, 6.851, -14.367], [-0.282, 5.535, -14.379], [-8.427, 5.971, -14.355], [-10.562, 8.099, -14.362], [-7.575, 8.991, -14.355], [-3.701, 6.371, -13.259], [0.573, 2.094, -13.261], [-6.728, 5.55, -13.191], [-7.994, 10.685, -13.185], [1.451, 5.123, -13.197], [-4.558, 3.396, -13.178], [-1.549, 4.263, -13.151], [-5.834, 8.555, -13.134], [-8.868, 7.715, -13.13], [-0.688, 0.796, -12.181], [-5.009, 5.138, -12.176], [-2.886, 2.931, -12.157], [-4.082, 8.057, -12.098], [0.165, 3.826, -12.094], [-9.35, 9.475, -12.073], [-7.212, 7.32, -12.06], [-6.267, 10.223, -12.065], [-1.975, 5.98, -12.049], [-0.058, 5.616, -10.289], [0.087, 2.051, -10.267], [-7.678, 9.289, -10.257], [-3.85, 6.087, -10.26], [-7.854, 5.789, -10.241], [-1.92, 1.933, -8.952], [-5.837, 5.849, -8.924], [-9.624, 9.639, -8.874], [-1.939, 5.829, -8.859], [-5.829, 9.659, -8.808], [1.962, 3.873, -7.568], [-1.952, 3.858, -7.558], [-5.784, 3.91, -7.546], [-9.7, 7.737, -7.495], [-5.805, 7.72, -7.488], [-11.624, 7.744, -6.134], [-3.85, 7.739, -6.148], [-7.749, 7.733, -6.135], [0.005, 3.867, -6.177], [-3.864, 3.873, -6.149], [0.0, 1.935, -4.788], [-7.738, 5.804, -4.788], [-7.738, 9.673, -4.788], [0.0, 5.804, -4.788], [-3.869, 5.804, -4.788], [-5.804, 9.673, -3.42], [-1.935, 5.804, -3.42], [-5.804, 5.804, -3.42], [-9.673, 9.673, -3.42], [-1.935, 1.935, -3.42], [-9.673, 7.738, -2.052], [-5.804, 3.869, -2.052], [-5.804, 7.738, -2.052], [1.935, 3.869, -2.052], [-1.935, 3.869, -2.052], [-3.869, 7.738, -0.684], [0.0, 3.869, -0.684], [-3.869, 3.869, -0.684], [-7.738, 7.738, -0.684], [0.0, 0.0, -0.684], [-7.738, 5.804, 0.684], [0.0, 5.804, 0.684], [-3.869, 5.804, 0.684], [-7.738, 9.673, 0.684], [0.0, 1.935, 0.684], [-1.935, 5.804, 2.052], [-9.673, 9.673, 2.052], [-1.935, 1.935, 2.052], [-5.804, 5.804, 2.052], [-5.804, 9.673, 2.052], [-5.804, 3.869, 3.42], [1.935, 3.869, 3.42], [-1.935, 3.869, 3.42], [-5.804, 7.738, 3.42], [-9.673, 7.738, 3.42], [0.0, 3.869, 4.788], [-7.738, 7.738, 4.788], [0.0, 0.0, 4.788], [-3.869, 3.869, 4.788], [-3.869, 7.738, 4.788], [-0.023, 5.805, 6.168], [-7.727, 9.674, 6.156], [-0.001, 1.94, 6.161], [-3.859, 5.805, 6.184], [-7.738, 5.794, 6.164], [-1.95, 1.953, 7.499], [1.946, 1.946, 7.502], [-5.807, 5.796, 7.525], [-5.8, 9.651, 7.525], [-1.933, 5.799, 7.572], [-9.655, 7.741, 8.857], [1.939, 3.897, 8.862], [-5.848, 7.716, 8.92], [-5.793, 3.889, 8.941], [-1.938, 3.835, 8.946], [0.015, 0.029, 10.178], [-3.899, 7.744, 10.23], [0.04, 3.82, 10.243], [-7.787, 7.776, 10.297], [-3.866, 3.858, 10.33], [-7.719, 9.792, 11.614], [-8.014, 5.784, 11.634], [0.402, 1.876, 11.629], [-0.117, 5.714, 11.639], [-3.678, 5.865, 11.664], [-4.05, 7.774, 13.426], [-9.255, 9.146, 13.43], [-0.551, 0.462, 13.433], [0.191, 3.538, 13.446], [-1.893, 5.64, 13.466], [-6.124, 9.885, 13.471], [-4.868, 4.819, 13.529], [-7.082, 6.943, 13.552], [-2.744, 2.619, 13.56], [1.959, 3.068, 14.499], [-10.49, 7.77, 14.503], [-2.329, 7.357, 14.522], [-5.333, 6.495, 14.549], [-1.014, 2.19, 14.554], [-3.192, 4.355, 14.567], [-7.486, 8.666, 14.563], [-0.16, 5.233, 14.631], [-8.306, 5.639, 14.631], [-7.905, 10.362, 15.727], [0.683, 1.771, 15.727], [1.573, 4.757, 15.733], [-8.786, 7.391, 15.742], [-3.602, 6.086, 15.752], [-5.743, 8.221, 15.75], [-1.456, 3.94, 15.752], [-6.613, 5.19, 15.759], [-4.484, 3.07, 15.766], [-9.193, 9.093, 16.955], [-6.184, 9.945, 16.962], [0.272, 3.492, 16.96], [-0.583, 0.484, 16.952], [-1.885, 5.649, 16.974], [-2.737, 2.633, 16.968], [-4.03, 7.794, 16.974], [-4.889, 4.791, 16.975], [-7.042, 6.937, 16.969], [-1.019, 2.207, 18.16], [1.992, 3.065, 18.156], [-3.174, 4.358, 18.17], [-0.159, 5.218, 18.167], [-5.321, 6.508, 18.172], [-2.312, 7.367, 18.175], [-7.472, 8.658, 18.165], [-8.331, 5.65, 18.17], [-10.48, 7.796, 18.156], [0.709, 1.781, 19.344], [-7.888, 10.382, 19.347], [-1.445, 3.93, 19.347], [1.568, 4.79, 19.343], [-3.595, 6.083, 19.357], [-4.453, 3.074, 19.354], [-5.746, 8.23, 19.353], [-6.606, 5.223, 19.356], [-8.752, 7.371, 19.35], [-2.73, 2.644, 20.534], [0.28, 3.505, 20.528], [-4.883, 4.798, 20.542], [-1.874, 5.655, 20.536], [-7.03, 6.944, 20.545], [-4.022, 7.808, 20.546], [-9.18, 9.092, 20.53], [-6.169, 9.954, 20.537], [-0.58, 0.497, 20.529], [-1.009, 2.215, 21.725], [2.002, 3.081, 21.723], [-3.157, 4.369, 21.734], [-0.144, 5.224, 21.727], [-5.314, 6.522, 21.745], [-2.297, 7.38, 21.739], [-7.451, 8.664, 21.737], [-8.312, 5.651, 21.746], [-10.46, 7.803, 21.729]]}, "structure_relaxed_in_r2scan": {"lattice_angstrom": [[3.869, 3.869, 0.0], [-11.608, 7.738, 0.0], [1.836, -0.742, 37.33]], "species": ["Ti", "Ti", "Ti", "Ti", "Ti", "Ti", "Ti", "Ti", "Ti", "N", "N", "N", "N", "N", "N", "N", "N", "N", "Ti", "Ti", "Ti", "Ti", "Ti", "Ti", "Ti", "Ti", "Ti", "P", "P", "P", "P", "P", "Al", "Al", "Al", "Al", "Al", "P", "P", "P", "P", "P", "Al", "Al", "Al", "Al", "Al", "P", "P", "P", "P", "P", "Al", "Al", "Al", "Al", "Al", "P", "P", "P", "P", "P", "Al", "Al", "Al", "Al", "Al", "P", "P", "P", "P", "P", "Al", "Al", "Al", "Al", "Al", "P", "P", "P", "P", "P", "Al", "Al", "Al", "Al", "Al", "P", "P", "P", "P", "P", "Al", "Al", "Al", "Al", "Al", "P", "P", "P", "P", "P", "Al", "Al", "Al", "Al", "Al", "P", "P", "P", "P", "P", "Ti", "Ti", "Ti", "Ti", "Ti", "Ti", "Ti", "Ti", "Ti", "N", "N", "N", "N", "N", "N", "N", "N", "N", "Ti", "Ti", "Ti", "Ti", "Ti", "Ti", "Ti", "Ti", "Ti", "N", "N", "N", "N", "N", "N", "N", "N", "N", "Ti", "Ti", "Ti", "Ti", "Ti", "Ti", "Ti", "Ti", "Ti", "N", "N", "N", "N", "N", "N", "N", "N", "N", "Ti", "Ti", "Ti", "Ti", "Ti", "Ti", "Ti", "Ti", "Ti", "N", "N", "N", "N", "N", "N", "N", "N", "N"], "cartesian_positions_angstrom": [[-1.125, 2.538, -14.399], [-3.268, 4.674, -14.396], [1.842, 3.373, -14.374], [-2.42, 7.65, -14.367], [-5.466, 6.854, -14.352], [-0.292, 5.522, -14.354], [-8.411, 5.964, -14.361], [-10.56, 8.088, -14.372], [-7.595, 8.983, -14.336], [-3.719, 6.358, -13.237], [0.555, 2.072, -13.237], [-6.721, 5.537, -13.168], [-8.01, 10.682, -13.183], [1.449, 5.11, -13.177], [-4.568, 3.382, -13.171], [-1.563, 4.252, -13.146], [-5.84, 8.554, -13.125], [-8.88, 7.709, -13.117], [-0.697, 0.779, -12.15], [-5.0, 5.11, -12.146], [-2.882, 2.934, -12.146], [-4.101, 8.066, -12.081], [0.139, 3.821, -12.081], [-9.38, 9.455, -12.048], [-7.221, 7.321, -12.055], [-6.28, 10.227, -12.07], [-1.994, 5.959, -12.038], [-0.056, 5.653, -10.274], [0.095, 2.055, -10.256], [-7.669, 9.301, -10.255], [-3.853, 6.111, -10.257], [-7.843, 5.799, -10.228], [-1.92, 1.937, -8.98], [-5.828, 5.84, -8.945], [-9.604, 9.648, -8.896], [-1.949, 5.829, -8.873], [-5.836, 9.668, -8.822], [1.964, 3.88, -7.571], [-1.949, 3.858, -7.558], [-5.785, 3.908, -7.543], [-9.692, 7.746, -7.496], [-5.804, 7.721, -7.498], [-11.623, 7.745, -6.147], [-3.852, 7.738, -6.161], [-7.744, 7.734, -6.147], [0.006, 3.868, -6.191], [-3.863, 3.872, -6.161], [0.0, 1.935, -4.788], [-7.738, 5.804, -4.788], [-7.738, 9.673, -4.788], [0.0, 5.804, -4.788], [-3.869, 5.804, -4.788], [-5.804, 9.673, -3.42], [-1.935, 5.804, -3.42], [-5.804, 5.804, -3.42], [-9.673, 9.673, -3.42], [-1.935, 1.935, -3.42], [-9.673, 7.738, -2.052], [-5.804, 3.869, -2.052], [-5.804, 7.738, -2.052], [1.935, 3.869, -2.052], [-1.935, 3.869, -2.052], [-3.869, 7.738, -0.684], [0.0, 3.869, -0.684], [-3.869, 3.869, -0.684], [-7.738, 7.738, -0.684], [0.0, 0.0, -0.684], [-7.738, 5.804, 0.684], [0.0, 5.804, 0.684], [-3.869, 5.804, 0.684], [-7.738, 9.673, 0.684], [0.0, 1.935, 0.684], [-1.935, 5.804, 2.052], [-9.673, 9.673, 2.052], [-1.935, 1.935, 2.052], [-5.804, 5.804, 2.052], [-5.804, 9.673, 2.052], [-5.804, 3.869, 3.42], [1.935, 3.869, 3.42], [-1.935, 3.869, 3.42], [-5.804, 7.738, 3.42], [-9.673, 7.738, 3.42], [0.0, 3.869, 4.788], [-7.738, 7.738, 4.788], [0.0, 0.0, 4.788], [-3.869, 3.869, 4.788], [-3.869, 7.738, 4.788], [-0.024, 5.805, 6.162], [-7.73, 9.673, 6.15], [-0.005, 1.938, 6.154], [-3.862, 5.803, 6.176], [-7.739, 5.796, 6.158], [-1.953, 1.951, 7.51], [1.942, 1.94, 7.508], [-5.807, 5.794, 7.535], [-5.802, 9.653, 7.533], [-1.937, 5.797, 7.58], [-9.656, 7.74, 8.865], [1.928, 3.888, 8.859], [-5.846, 7.718, 8.916], [-5.794, 3.885, 8.941], [-1.947, 3.834, 8.946], [0.004, 0.034, 10.188], [-3.9, 7.755, 10.247], [0.028, 3.797, 10.262], [-7.779, 7.765, 10.317], [-3.871, 3.853, 10.357], [-7.733, 9.781, 11.598], [-8.048, 5.79, 11.631], [0.371, 1.864, 11.625], [-0.125, 5.702, 11.625], [-3.72, 5.86, 11.648], [-4.023, 7.799, 13.411], [-9.256, 9.154, 13.424], [-0.555, 0.48, 13.443], [0.225, 3.576, 13.421], [-1.888, 5.662, 13.455], [-6.13, 9.9, 13.451], [-4.868, 4.818, 13.521], [-7.041, 6.931, 13.523], [-2.71, 2.627, 13.514], [1.968, 3.074, 14.491], [-10.487, 7.772, 14.493], [-2.315, 7.366, 14.517], [-5.314, 6.502, 14.548], [-1.007, 2.206, 14.555], [-3.175, 4.355, 14.548], [-7.471, 8.654, 14.54], [-0.134, 5.25, 14.607], [-8.292, 5.653, 14.611], [-7.896, 10.346, 15.725], [0.691, 1.792, 15.714], [1.584, 4.752, 15.737], [-8.785, 7.398, 15.734], [-3.586, 6.099, 15.727], [-5.716, 8.227, 15.739], [-1.441, 3.961, 15.744], [-6.607, 5.199, 15.768], [-4.469, 3.06, 15.773], [-9.184, 9.092, 16.95], [-6.185, 9.941, 16.948], [0.271, 3.497, 16.953], [-0.58, 0.486, 16.947], [-1.88, 5.646, 16.968], [-2.728, 2.641, 16.958], [-4.028, 7.796, 16.969], [-4.88, 4.795, 16.97], [-7.036, 6.948, 16.959], [-1.031, 2.203, 18.172], [1.991, 3.054, 18.169], [-3.184, 4.366, 18.182], [-0.145, 5.221, 18.174], [-5.322, 6.498, 18.194], [-2.308, 7.361, 18.175], [-7.467, 8.644, 18.185], [-8.335, 5.665, 18.17], [-10.48, 7.797, 18.156], [0.699, 1.78, 19.345], [-7.893, 10.38, 19.347], [-1.449, 3.93, 19.35], [1.565, 4.781, 19.341], [-3.598, 6.087, 19.361], [-4.453, 3.072, 19.354], [-5.748, 8.229, 19.353], [-6.606, 5.217, 19.355], [-8.754, 7.368, 19.349], [-2.729, 2.633, 20.52], [0.284, 3.507, 20.526], [-4.872, 4.789, 20.531], [-1.883, 5.66, 20.531], [-7.032, 6.942, 20.545], [-4.03, 7.817, 20.532], [-9.186, 9.072, 20.523], [-6.169, 9.961, 20.514], [-0.59, 0.505, 20.512], [-1.02, 2.204, 21.73], [1.996, 3.072, 21.733], [-3.174, 4.362, 21.746], [-0.155, 5.219, 21.738], [-5.32, 6.513, 21.751], [-2.306, 7.375, 21.754], [-7.461, 8.666, 21.748], [-8.327, 5.642, 21.753], [-10.479, 7.789, 21.74]]}}, {"contact_face": "(100)", "contact_strains_percent": [2.2, 2.2], "area_angstrom2": 74.9, "formula": "Al46N56P45Ti56", "electron_barrier_eV": 1.06, "hole_barrier_eV": 1.2, "interface_energy_J_per_m2": 2.24, "k_mesh": [4, 4, 1], "largest_force_eV_per_angstrom": 0.087, "relaxation_settled": true, "thickest_mixed_layer_angstrom": 0.0, "contact_atoms": 112, "contact_atoms_over_3.6_angstrom_from_the_semiconductors": 80, "structure_from_the_learned_potential": {"lattice_angstrom": [[3.869, 7.738, 0.0], [-7.738, 3.869, 0.0], [5.034, 1.174, 40.267]], "species": ["N", "N", "N", "Ti", "N", "Ti", "N", "N", "N", "Ti", "N", "Ti", "Ti", "Ti", "Ti", "Ti", "Ti", "Ti", "N", "N", "Ti", "Ti", "Ti", "Ti", "Ti", "N", "Ti", "N", "N", "N", "N", "N", "Al", "Al", "Al", "P", "P", "P", "P", "P", "Al", "Al", "Al", "Al", "Al", "P", "P", "P", "P", "P", "Al", "Al", "Al", "Al", "Al", "P", "P", "P", "P", "P", "Al", "Al", "Al", "Al", "Al", "P", "P", "P", "P", "P", "Al", "Al", "Al", "Al", "Al", "P", "P", "P", "P", "P", "Al", "Al", "Al", "Al", "Al", "P", "P", "P", "P", "P", "Al", "Al", "Al", "Al", "Al", "P", "P", "P", "P", "P", "Al", "Al", "Al", "Al", "Al", "P", "P", "P", "P", "P", "Al", "Al", "Al", "Al", "Al", "P", "P", "P", "P", "P", "Al", "Al", "Al", "N", "N", "N", "N", "N", "Ti", "N", "Ti", "Ti", "Ti", "N", "Ti", "N", "Ti", "Ti", "Ti", "Ti", "Ti", "Ti", "Ti", "Ti", "N", "Ti", "N", "N", "N", "Ti", "N", "Ti", "N", "N", "N", "N", "N", "N", "N", "N", "N", "N", "N", "Ti", "Ti", "Ti", "Ti", "Ti", "Ti", "Ti", "Ti", "N", "N", "N", "N", "N", "N", "N", "N", "Ti", "Ti", "Ti", "Ti", "Ti", "Ti", "Ti", "Ti", "N", "N", "N", "N", "N", "N", "N", "N", "Ti", "Ti", "Ti", "Ti", "Ti", "Ti", "Ti", "Ti"], "cartesian_positions_angstrom": [[-6.006, 3.868, -15.327], [-1.154, 8.709, -15.238], [-3.103, 4.855, -15.234], [-3.115, 9.673, -15.302], [-4.072, 7.73, -15.23], [-5.055, 5.809, -15.284], [2.691, 6.744, -15.21], [0.745, 2.882, -15.202], [-0.193, 5.8, -15.193], [-2.115, 6.756, -15.248], [-2.135, 1.932, -15.173], [-1.172, 3.879, -15.226], [1.709, 4.82, -15.233], [-4.046, 2.931, -15.226], [-0.227, 0.936, -15.212], [0.782, 7.724, -15.161], [-5.985, 3.897, -13.344], [-1.298, 8.726, -13.276], [-3.077, 9.638, -13.246], [-5.064, 5.826, -13.229], [-3.098, 4.983, -13.199], [-2.094, 2.04, -13.178], [2.784, 6.597, -13.182], [-4.088, 7.702, -13.168], [0.788, 2.89, -13.146], [-2.126, 6.813, -13.152], [-0.218, 5.668, -13.119], [1.739, 4.776, -13.129], [-1.183, 3.872, -13.118], [-4.072, 2.99, -13.062], [-0.169, 0.864, -13.052], [0.761, 7.748, -12.978], [-4.543, 3.671, -11.168], [0.437, 7.656, -11.146], [-7.309, 4.094, -11.068], [-3.786, 5.788, -10.438], [-4.027, 9.638, -10.383], [-0.019, 5.605, -10.355], [0.047, 2.31, -10.252], [0.02, 9.573, -9.98], [-5.725, 5.864, -8.993], [-1.958, 5.777, -8.979], [1.904, 5.764, -8.922], [-2.128, 9.625, -8.885], [-1.781, 1.994, -8.785], [-5.818, 3.891, -7.597], [-1.978, 7.692, -7.543], [1.948, 7.72, -7.533], [-5.769, 7.732, -7.516], [-1.928, 3.924, -7.478], [-0.008, 7.745, -6.179], [-3.897, 3.869, -6.169], [-3.868, 7.732, -6.139], [0.012, -0.001, -6.165], [0.024, 3.872, -6.151], [0.0, 9.673, -4.788], [-3.869, 5.804, -4.788], [-3.869, 9.673, -4.788], [0.0, 1.935, -4.788], [0.0, 5.804, -4.788], [1.935, 5.804, -3.42], [-1.935, 1.935, -3.42], [-1.935, 5.804, -3.42], [-1.935, 9.673, -3.42], [-5.804, 5.804, -3.42], [1.935, 7.738, -2.052], [-1.935, 3.869, -2.052], [-1.935, 7.738, -2.052], [-5.804, 3.869, -2.052], [1.935, 3.869, -2.052], [-3.869, 7.738, -0.684], [0.0, 0.0, -0.684], [0.0, 3.869, -0.684], [0.0, 7.738, -0.684], [-3.869, 3.869, -0.684], [-3.869, 9.673, 0.684], [0.0, 1.935, 0.684], [0.0, 5.804, 0.684], [-3.869, 1.935, 0.684], [-3.869, 5.804, 0.684], [-1.935, 5.804, 2.052], [-1.935, 9.673, 2.052], [-5.804, 5.804, 2.052], [1.935, 5.804, 2.052], [-1.935, 1.935, 2.052], [-1.935, 7.738, 3.42], [-5.804, 3.869, 3.42], [1.935, 3.869, 3.42], [1.935, 7.738, 3.42], [-1.935, 3.869, 3.42], [0.0, 3.869, 4.788], [0.0, 7.738, 4.788], [-3.869, 3.869, 4.788], [-3.869, 7.738, 4.788], [0.0, 0.0, 4.788], [-0.018, 5.813, 6.148], [-3.873, 1.932, 6.159], [-3.87, 5.811, 6.169], [-3.868, 9.663, 6.152], [0.019, 1.929, 6.162], [1.92, 5.802, 7.496], [-1.926, 1.908, 7.512], [-1.94, 9.657, 7.535], [-1.939, 5.832, 7.545], [-5.791, 5.811, 7.562], [-1.88, 3.86, 8.843], [1.926, 7.702, 8.877], [-5.823, 3.849, 8.903], [1.887, 3.917, 8.91], [-1.916, 7.75, 8.969], [-3.809, 3.711, 10.151], [-3.92, 7.932, 10.258], [-0.045, 0.029, 10.286], [-0.029, 3.888, 10.343], [0.062, 7.657, 10.36], [-3.97, 5.781, 11.348], [-3.499, 1.886, 11.621], [-0.206, 1.95, 11.722], [-3.911, 9.832, 11.754], [-0.019, 5.715, 11.807], [-1.716, 9.236, 12.431], [-5.89, 5.367, 12.51], [-2.133, 6.478, 12.538], [-5.799, 5.046, 14.347], [-1.07, 9.845, 14.428], [-2.82, 6.01, 14.432], [-1.934, 3.118, 14.49], [2.839, 7.936, 14.501], [-0.138, 2.153, 14.49], [1.004, 4.061, 14.525], [0.948, 8.889, 14.523], [1.892, 6.02, 14.542], [-3.078, 10.757, 14.551], [0.018, 7.0, 14.6], [-3.774, 4.025, 14.55], [-3.911, 8.883, 14.617], [-0.829, 5.035, 14.575], [-4.818, 7.096, 14.647], [-1.912, 7.924, 14.715], [-5.825, 5.018, 16.533], [-1.009, 9.897, 16.587], [-2.881, 5.979, 16.597], [2.883, 7.956, 16.604], [-1.934, 3.104, 16.6], [-3.876, 4.068, 16.546], [0.947, 4.045, 16.62], [-0.008, 2.126, 16.562], [-2.932, 10.849, 16.579], [0.944, 8.927, 16.576], [-0.003, 6.986, 16.656], [1.923, 6.005, 16.6], [-3.873, 8.914, 16.674], [-0.954, 5.036, 16.604], [-4.836, 6.956, 16.61], [-1.94, 7.938, 16.699], [-0.003, 6.974, 18.746], [0.964, 4.065, 18.73], [-3.881, 8.907, 18.76], [-2.91, 5.998, 18.722], [-1.943, 3.103, 18.712], [2.892, 7.942, 18.722], [-5.811, 5.035, 18.693], [-0.978, 9.882, 18.716], [-3.881, 4.07, 18.662], [0.961, 8.917, 18.69], [-0.008, 2.131, 18.678], [-2.914, 10.853, 18.686], [-1.944, 7.94, 18.728], [-0.973, 5.029, 18.695], [1.925, 6.008, 18.712], [-4.851, 6.962, 18.696], [-0.975, 5.036, 20.804], [-0.0, 2.134, 20.812], [-4.843, 6.966, 20.834], [-3.88, 4.072, 20.808], [0.96, 8.911, 20.809], [1.93, 6.004, 20.823], [-2.906, 10.846, 20.822], [-1.945, 7.939, 20.839], [-0.979, 9.882, 20.823], [-0.008, 6.975, 20.82], [2.9, 7.944, 20.816], [-3.878, 8.906, 20.835], [-2.919, 6.001, 20.822], [-1.944, 3.103, 20.805], [0.964, 4.063, 20.819], [-5.81, 5.038, 20.82], [-1.941, 3.1, 22.878], [2.901, 7.944, 22.906], [-5.807, 5.038, 22.945], [-0.976, 9.873, 22.914], [-0.007, 6.978, 22.892], [0.969, 4.071, 22.917], [-3.876, 8.907, 22.926], [-2.916, 6.002, 22.924], [-1.952, 7.944, 22.952], [-0.975, 5.039, 22.914], [1.936, 6.011, 22.943], [-4.844, 6.971, 22.979], [-3.889, 4.069, 22.955], [0.958, 8.909, 22.926], [0.003, 2.131, 22.946], [-2.905, 10.844, 22.962]]}, "structure_relaxed_in_r2scan": {"lattice_angstrom": [[3.869, 7.738, 0.0], [-7.738, 3.869, 0.0], [5.008, 1.19, 40.174]], "species": ["N", "N", "N", "Ti", "N", "Ti", "N", "N", "N", "Ti", "N", "Ti", "Ti", "Ti", "Ti", "Ti", "Ti", "Ti", "N", "N", "Ti", "Ti", "Ti", "Ti", "Ti", "N", "Ti", "N", "N", "N", "N", "N", "Al", "Al", "Al", "P", "P", "P", "P", "P", "Al", "Al", "Al", "Al", "Al", "P", "P", "P", "P", "P", "Al", "Al", "Al", "Al", "Al", "P", "P", "P", "P", "P", "Al", "Al", "Al", "Al", "Al", "P", "P", "P", "P", "P", "Al", "Al", "Al", "Al", "Al", "P", "P", "P", "P", "P", "Al", "Al", "Al", "Al", "Al", "P", "P", "P", "P", "P", "Al", "Al", "Al", "Al", "Al", "P", "P", "P", "P", "P", "Al", "Al", "Al", "Al", "Al", "P", "P", "P", "P", "P", "Al", "Al", "Al", "Al", "Al", "P", "P", "P", "P", "P", "Al", "Al", "Al", "N", "N", "N", "N", "N", "Ti", "N", "Ti", "Ti", "Ti", "N", "Ti", "N", "Ti", "Ti", "Ti", "Ti", "Ti", "Ti", "Ti", "Ti", "N", "Ti", "N", "N", "N", "Ti", "N", "Ti", "N", "N", "N", "N", "N", "N", "N", "N", "N", "N", "N", "Ti", "Ti", "Ti", "Ti", "Ti", "Ti", "Ti", "Ti", "N", "N", "N", "N", "N", "N", "N", "N", "Ti", "Ti", "Ti", "Ti", "Ti", "Ti", "Ti", "Ti", "N", "N", "N", "N", "N", "N", "N", "N", "Ti", "Ti", "Ti", "Ti", "Ti", "Ti", "Ti", "Ti"], "cartesian_positions_angstrom": [[-5.995, 3.846, -15.287], [-1.148, 8.679, -15.185], [-3.097, 4.834, -15.196], [-3.072, 9.718, -15.262], [-4.074, 7.704, -15.167], [-5.064, 5.713, -15.252], [2.708, 6.721, -15.176], [0.769, 2.866, -15.158], [-0.182, 5.783, -15.173], [-2.038, 6.702, -15.226], [-2.124, 1.914, -15.12], [-1.147, 3.91, -15.19], [1.669, 4.84, -15.208], [-4.087, 2.927, -15.183], [-0.166, 0.881, -15.169], [0.778, 7.655, -15.101], [-5.976, 3.866, -13.292], [-1.305, 8.649, -13.225], [-3.054, 9.617, -13.223], [-5.059, 5.801, -13.198], [-3.095, 5.002, -13.16], [-2.064, 2.054, -13.147], [2.788, 6.561, -13.125], [-4.1, 7.68, -13.156], [0.843, 2.888, -13.113], [-2.12, 6.801, -13.124], [-0.196, 5.659, -13.066], [1.745, 4.756, -13.092], [-1.177, 3.84, -13.082], [-4.044, 2.972, -13.023], [-0.18, 0.84, -13.024], [0.76, 7.746, -12.954], [-4.501, 3.648, -11.146], [0.526, 7.658, -11.106], [-7.362, 4.131, -11.065], [-3.777, 5.788, -10.452], [-4.042, 9.654, -10.41], [-0.004, 5.606, -10.347], [0.05, 2.346, -10.243], [0.012, 9.558, -9.948], [-5.718, 5.873, -8.992], [-1.945, 5.78, -8.986], [1.901, 5.774, -8.924], [-2.147, 9.613, -8.883], [-1.777, 2.006, -8.777], [-5.816, 3.888, -7.603], [-1.984, 7.688, -7.54], [1.944, 7.726, -7.531], [-5.767, 7.738, -7.518], [-1.924, 3.936, -7.474], [-0.012, 7.748, -6.179], [-3.894, 3.869, -6.172], [-3.871, 7.733, -6.136], [0.011, -0.002, -6.17], [0.027, 3.872, -6.152], [0.0, 9.673, -4.788], [-3.869, 5.804, -4.788], [-3.869, 9.673, -4.788], [0.0, 1.935, -4.788], [0.0, 5.804, -4.788], [1.935, 5.804, -3.42], [-1.935, 1.935, -3.42], [-1.935, 5.804, -3.42], [-1.935, 9.673, -3.42], [-5.804, 5.804, -3.42], [1.935, 7.738, -2.052], [-1.935, 3.869, -2.052], [-1.935, 7.738, -2.052], [-5.804, 3.869, -2.052], [1.935, 3.869, -2.052], [-3.869, 7.738, -0.684], [0.0, 0.0, -0.684], [0.0, 3.869, -0.684], [0.0, 7.738, -0.684], [-3.869, 3.869, -0.684], [-3.869, 9.673, 0.684], [0.0, 1.935, 0.684], [0.0, 5.804, 0.684], [-3.869, 1.935, 0.684], [-3.869, 5.804, 0.684], [-1.935, 5.804, 2.052], [-1.935, 9.673, 2.052], [-5.804, 5.804, 2.052], [1.935, 5.804, 2.052], [-1.935, 1.935, 2.052], [-1.935, 7.738, 3.42], [-5.804, 3.869, 3.42], [1.935, 3.869, 3.42], [1.935, 7.738, 3.42], [-1.935, 3.869, 3.42], [0.0, 3.869, 4.788], [0.0, 7.738, 4.788], [-3.869, 3.869, 4.788], [-3.869, 7.738, 4.788], [0.0, 0.0, 4.788], [-0.015, 5.816, 6.152], [-3.869, 1.933, 6.166], [-3.861, 5.812, 6.173], [-3.86, 9.663, 6.157], [0.026, 1.93, 6.168], [1.927, 5.809, 7.499], [-1.919, 1.911, 7.522], [-1.934, 9.662, 7.55], [-1.932, 5.836, 7.557], [-5.78, 5.82, 7.566], [-1.856, 3.861, 8.854], [1.942, 7.703, 8.892], [-5.812, 3.86, 8.912], [1.895, 3.929, 8.92], [-1.91, 7.756, 8.992], [-3.79, 3.713, 10.152], [-3.923, 7.958, 10.275], [-0.024, 0.038, 10.307], [-0.01, 3.888, 10.367], [0.08, 7.663, 10.375], [-3.973, 5.789, 11.332], [-3.451, 1.896, 11.628], [-0.188, 1.947, 11.726], [-3.877, 9.858, 11.808], [0.009, 5.721, 11.84], [-1.661, 9.293, 12.461], [-5.878, 5.284, 12.49], [-2.139, 6.447, 12.517], [-5.79, 5.059, 14.338], [-1.098, 9.827, 14.412], [-2.829, 5.998, 14.402], [-1.946, 3.107, 14.466], [2.816, 7.944, 14.473], [-0.154, 2.147, 14.457], [1.006, 4.042, 14.495], [0.962, 8.835, 14.512], [1.876, 6.033, 14.5], [-3.102, 10.76, 14.495], [-0.007, 7.01, 14.582], [-3.739, 4.039, 14.517], [-3.921, 8.837, 14.605], [-0.81, 5.034, 14.534], [-4.898, 7.112, 14.634], [-1.929, 7.891, 14.69], [-5.861, 4.939, 16.485], [-1.075, 9.92, 16.551], [-2.836, 5.933, 16.568], [2.937, 7.939, 16.588], [-1.935, 3.145, 16.579], [-3.895, 4.058, 16.516], [0.868, 4.052, 16.601], [-0.023, 2.118, 16.545], [-2.945, 10.842, 16.57], [0.937, 8.907, 16.533], [-0.038, 6.938, 16.647], [1.908, 6.01, 16.556], [-3.852, 8.974, 16.64], [-0.973, 5.031, 16.593], [-4.864, 6.956, 16.563], [-1.954, 7.934, 16.665], [-0.021, 6.965, 18.707], [0.943, 4.064, 18.694], [-3.895, 8.909, 18.708], [-2.919, 5.991, 18.684], [-1.955, 3.098, 18.673], [2.876, 7.934, 18.684], [-5.829, 5.028, 18.646], [-0.989, 9.881, 18.671], [-3.894, 4.068, 18.649], [0.952, 8.898, 18.694], [-0.018, 2.135, 18.668], [-2.937, 10.852, 18.685], [-1.96, 7.934, 18.702], [-0.97, 5.03, 18.688], [1.908, 5.991, 18.692], [-4.872, 6.962, 18.707], [-0.993, 5.028, 20.766], [-0.015, 2.128, 20.779], [-4.858, 6.964, 20.79], [-3.897, 4.072, 20.77], [0.946, 8.903, 20.774], [1.918, 5.998, 20.779], [-2.921, 10.843, 20.779], [-1.966, 7.93, 20.8], [-0.928, 9.864, 20.781], [-0.002, 7.026, 20.772], [2.84, 7.985, 20.778], [-3.924, 8.829, 20.789], [-3.015, 6.012, 20.782], [-1.99, 3.042, 20.771], [1.013, 4.0, 20.781], [-5.788, 5.1, 20.781], [-1.957, 3.095, 22.849], [2.886, 7.936, 22.866], [-5.822, 5.027, 22.909], [-0.994, 9.868, 22.874], [-0.025, 6.972, 22.852], [0.949, 4.066, 22.879], [-3.888, 8.904, 22.884], [-2.93, 5.997, 22.881], [-1.948, 7.959, 22.889], [-0.992, 5.044, 22.853], [1.918, 6.024, 22.877], [-4.848, 6.965, 22.872], [-3.909, 4.036, 22.884], [0.928, 8.899, 22.854], [-0.017, 2.116, 22.883], [-2.909, 10.824, 22.877]]}}], "notes_on_the_results": {"notes": ["in cell 2 the two interfaces together are rich in the semiconductor's anions, as the search could choose among a face's endings and add atoms; a real contact with fewer to draw on could have another barrier", "the search could add or remove atoms at the chemical potentials given, as if from a reservoir, and the interface energy includes what that gained; had the two crystals been their only source, with pure elements left over, the same cells would give 2.81 J/m², or less if those elements reacted in turn"]}, "run_times": ["structure search with the learned potential PET-MAD, 9 runs (109 to 306 atoms): 553 to 1,255 s each on 16 vCPUs (AMD EPYC, Intel Xeon).", "r²SCAN relaxation in our DFT code (306 atoms): 483 s on 60 vCPUs (Intel Xeon).", "r²SCAN single point in our DFT code (306 atoms): 477 s on 60 vCPUs (AMD EPYC).", "r²SCAN relaxation in our DFT code, 2 runs (184 to 203 atoms): 170 to 365 s each on 16 vCPUs (AMD EPYC).", "r²SCAN single point in our DFT code, 2 runs (184 to 203 atoms): 138 to 245 s each on 16 vCPUs (AMD EPYC)."]}